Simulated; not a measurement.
{"formula": "Mn3CoSi", "space_group": "P2_13", "property": "a calculation that gave no result", "of": {"calculation": "magnetocrystalline anisotropy", "settings": {"functional": "r2SCAN", "self-consistent": false}}, "method": {"name": "magnetocrystalline anisotropy, for the crystal as relaxed in r²SCAN", "program": "dft"}, "notes": ["The remaining notes are on the crystal's structure and ground state.", "r²SCAN puts the magnetic metals Cr, Fe and Co too low in energy beside many of their compounds, so one that has been made can seem unstable, most of all where that element is among its competing phases.", "r²SCAN can give a metal moments that are too large, or that the real one lacks, and can choose the wrong order.", "r²SCAN's large moments on Mn made several metals' volumes over 5% too large in our tests."], "caution": "The crystal's structure or ground state is in some doubt; see the notes after the results.", "structure": {"cell": {"a": 6.279}, "sites": [["Mn", "12b", 0.0448, 0.1231, 0.7976], ["Co", "4a", 0.1826, 0.1826, 0.1826], ["Si", "4a", 0.5656, 0.5656, 0.5656]], "relaxed_in": "r²SCAN", "starting_structure": "a calculated one from the Alexandria database"}, "ground_state": {"method": "r²SCAN", "program": "dft", "energy_above_hull_meV_per_atom": 42, "magnetic_order": "ferrimagnetic", "kind_of_order_is_decided_in_this_method": false}, "notes_on_the_results": {"notes": ["The anisotropy is not settled, since the spins' response to spin–orbit coupling comes out unstable. An unstable response may be the method's fault, or the calculated collinear order may be no minimum.", "The remaining notes are on the crystal's structure and ground state.", "The magnetic order is undecided, since the lowest states are too close to rank with confidence.", "A non-collinear magnetic order, of which none was calculated, is likely to be lower.", "In its magnetic order, a distortion strains the crystal by up to 1.3% and shifts atoms by up to 0.06 Å, which is averaged out in the structure that is given."]}, "run_times": {"this_calculation": ["r²SCAN single point with force-theorem magnetic anisotropy, stopped by an error, 3 runs (20 atoms, 216 k-points, spin-polarised): 3.1 to 7.7 min each on 16 vCPUs (AMD EPYC), summing to 14 min."]}}